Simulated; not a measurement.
{"formula": "Li2AgAuI4", "space_group": "I-42m", "property": "spin–orbit splittings at the band edges", "method": {"name": "r²SCAN with spin–orbit coupling", "program": "dft", "known_error": "In our tests on 11 semiconductors with no atom heavier than tellurium, r²SCAN's split-off energies were typically 5% under the measured ones (in Carrier and Wei, arXiv:cond-mat/0403409), while its gaps are usually too narrow, and its spin splittings have had only one test against measurement (Sakano et al., arXiv:1205.3005)."}, "notes": ["The bands, and so the gap, were made self-consistent with spin–orbit coupling, with no atom moved.", "Coordinates of k are in the reciprocal axes of the conventional cell.", "The remaining notes are on the crystal's structure and ground state.", "r²SCAN+rVV10 puts Cu's and Ag's filled d levels too high, so such a compound's gap is typically 1 to 2 eV too narrow, and can close.", "With spin–orbit coupling a gap in r²SCAN+rVV10 is usually too narrow, so it needn't be nearer the real one than the gap without."], "structure": {"cell": {"a": 6.472, "c": 12.496}, "sites": [["Li", "4d", 0, 0.5, 0.25], ["Ag", "2a", 0, 0, 0], ["Au", "2b", 0, 0, 0.5], ["I", "8i", 0.2478, 0.2478, 0.3699]], "relaxed_in": "r²SCAN+rVV10", "starting_structure": "a calculated one from the Alexandria database"}, "values": {"r²SCAN_gap_without_the_coupling_eV": 2.28, "r²SCAN_gap_with_the_coupling_eV": 2.08, "valence_top_at": "near k = (0.02, 0, 0)", "conduction_bottom_at": "Γ", "valence_split_off_energy_eV": 0.41, "valence_spin_splitting_meV": 13, "valence_spin_splitting_coefficient_α_eV_Å": 0.32, "conduction_spin_splitting_meV": 0, "conduction_spin_splitting_coefficient_α_eV_Å": 0.09}, "ground_state": {"method": "r²SCAN+rVV10", "program": "dft", "energy_above_hull_meV_per_atom": 71, "magnetic_order": "none"}, "notes_on_the_results": {"notes": ["Without the coupling, the valence edge at Γ has three levels within 152 meV. With it, the second pair of levels there lies 52 meV lower than the first, and the third 454 meV lower. That fits one threefold level which the crystal field has split, with a split-off energy of 407 meV, though the levels' orbitals weren't examined.", "Without the coupling, the conduction edge isn't a threefold level that lies clear of the other bands, so it gets no split-off energy.", "Spins at the valence edge: the band's two branches lie 13 meV apart. The edge lies 0.020 Å⁻¹ from Γ, where time reversal makes them meet, and 3.1 meV higher than the band there. Near Γ they part by 2αk, with a linear coefficient α of 0.32 eV Å across [0 0 1] and next to nothing along it. The two branches carry next to no spin. What they have is about 2% of a full spin, and its share on one axis, 50%, doesn't count.", "Spins at the conduction edge: the band's two branches lie within 1 meV of each other. Near Γ they part by 2αk, with a linear coefficient α of 0.09 eV Å across [0 0 1] and next to nothing along it. The spins turn the opposite way to k as k goes round the point, in Dresselhaus's pattern. Their component along any one axis makes up at most 50% of their squared length, with each direction of k weighted by its splitting squared. Rashba's pattern makes up 0% of the spins' squared length, with the same weights."]}, "run_times": {"this_property": ["r²SCAN single point, 2 runs (8 atoms): 10 s (32 k-points) and 16 s (147 k-points) on 4 vCPUs (Intel Xeon).", "r²SCAN single point with band energies, 2 runs (8 atoms, 32 k-points): 4 s (bands at 3 k-points) and 23 s (bands at 39 k-points) on 4 vCPUs.", "r²SCAN+SOC single point with band energies (8 atoms, 32 k-points, with a search for the band edges over many further k-points): 36 s on 16 vCPUs (Intel Xeon).", "Together these used 13 vCPU-minutes."]}}